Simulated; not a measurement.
{"formula": "Mg3Cu2Ga9", "space_group": "Immm", "property": "orbital make-up of the electronic states", "method": {"name": "r²SCAN, with Löwdin's projections of the states", "program": "our DFT code", "known_error": "In our tests on 61 crystals, our DFT code and VASP agreed within 0.05 eV on a centre and 1 point on a share nine times in ten, but another choice of orbitals often changes a share by 10 to 60% of itself, and typically moves a centre by 0.1 eV, or by 0.3 for an early metal's d and 0.7 for a metal's p."}, "notes": ["Our DFT code projects the states on free atoms' orbitals, made orthogonal by Löwdin's method, and our own script averages over energy, so counts and shares are approximate.", "A shell's centre is the mean energy of the middle 80% of its filled states, over all its element's atoms, and its marks are the means around their 10% and 90% points. Its count includes its share of the bonds, so a formally empty shell has one too.", "Energies are from the Fermi level, and states are counted down to −12 eV, or −17 for Ga 4s and Ga 4p. A shell may have gaps between its marks, so its centre is a mean and needn't be a level. Weight in a distant band can pull a mark far out, and the centre too.", "Densities of states are of both spins, and are converged to about 5%, except beside narrow peaks and in dips. Those at the Fermi level are averaged over about 0.1 eV, so beside a steep edge they take in its tail.", "The rest of the states lies in shells that aren't named, such as most elements' outer s, or in no orbital, as between the atoms. Most metals' empty p shells aren't projected on, so their neighbours' counts and shares take in part of that weight."], "values": {"filled_shells": {"Cu 3d": {"electrons_per_atom": 9.7, "centre_eV": -3.83, "lower_mark_eV": -4.7, "upper_mark_eV": -2.8}, "Ga 4s": {"electrons_per_atom": 1.1, "centre_eV": -6.86, "lower_mark_eV": -10.5, "upper_mark_eV": -1.9}, "Ga 4p": {"electrons_per_atom": 2.5, "centre_eV": -4.0, "lower_mark_eV": -8.8, "upper_mark_eV": -0.9}}, "states_at_the_fermi_level_per_eV_per_atom": 0.27, "mean_states_per_eV_per_atom_in_ranges_from_the_fermi_level": {"−1.5 to 0 eV": 0.27, "−0.3 to 0 eV": 0.24, "0 to 0.3 eV": 0.28, "0 to 1.5 eV": 0.32}, "shares_at_the_fermi_level_percent": {"Ga 4p": 58, "Ga 4s": 20, "Cu 3d": 5, "the rest": 18}, "states_at_the_fermi_level_per_eV_per_atom_of_its_element": {"Cu 3d": 0.096, "Ga 4s": 0.083, "Ga 4p": 0.25}}, "structure": {"cell": {"a": 4.056, "b": 9.829, "c": 11.807}, "sites": [["Mg", "2a", 0, 0, 0], ["Mg", "4i", 0, 0, 0.3087], ["Cu", "4h", 0, 0.1869, 0.5], ["Ga", "2d", 0.5, 0, 0.5], ["Ga", "8l", 0, 0.2888, 0.1372], ["Ga", "8l", 0, 0.3719, 0.3479]], "relaxed_in": "r²SCAN", "starting_structure": "a calculated one from the Alexandria database"}, "ground_state": {"method": "r²SCAN", "program": "our DFT code", "energy_above_hull_meV_per_atom": 48, "magnetic_order": "none"}, "notes_on_the_results": {"notes": ["Within 1.5 eV of the Fermi level the density of states, per eV and atom and averaged over about 0.1 eV, is highest (0.37) at +0.95 eV. Within 1.5 eV of the Fermi level it is lowest (0.24) at −0.25 eV."]}, "run_times": {"this_property": ["Our DFT code, r²SCAN single point with density of states (14 atoms, 10×10×10 k-mesh, 18×18×18 k-mesh for the density of states): 2.1 min on 16 vCPUs (AMD EPYC)."]}}